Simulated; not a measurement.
{"property": "capture of carriers at a defect's level", "host": "wurtzite GaN", "formula": "GaN", "space_group": "P6_3mc", "defect": "Na on a site of Ga", "symbol": "Na_Ga", "level": "(+1/0)", "series": ["Capture at the levels of Na_Ga in wurtzite GaN", "Capture at the (+1/0) level of Na_Ga in wurtzite GaN, alone and with a neighbouring defect", "Capture at the (+1/0) level of defects on a site of Ga in wurtzite GaN", "Capture at the (+1/0) level of Na on a cation's site, in several hosts"], "method": "Every value is calculated by DFT, and not measured, in our plane-wave PAW DFT code. Each is under its method's name: the screened hybrid HSE06; DD-r²SCAN, which is r²SCAN with a share of 1/ε∞ = 0.184 of unscreened exact exchange; the middle-range hybrid HISS; or plain r²SCAN, whose gap is too narrow. The cell has 156 sites, on r²SCAN's lattice, with one mean-value k-point and smooth cutoffs centred on 480 eV (HSE06 and HISS) and 510 eV (DD-r²SCAN and r²SCAN). Each charge's start came from a search of many sites, shapes and spins in r²SCAN and HSE06. HSE06 relaxed those starts. To find two states that a downhill path joins, one charge's structure is then given the other charge and relaxed. Each method relaxed both states at those spins, and followed each along the line through the minima, with closed shells kept unpolarised. Lower electronic states were searched for at both minima's structures, and not at the other points. The points take a looser SCF tolerance than the default, which moved a test's energy by under 0.2 meV. Where the carrier leaves its orbital on the defect, the difference of the two curves is extended as a straight line. Levels have Kumagai and Oba's correction (Phys. Rev. B 89, 195205), and count from that method's own band edges. The ions beyond the cell are added, as a second vibration that a point charge displaces, to the relaxation energies, Huang–Rhys factors, light, barriers and cross-sections. Cross-sections follow Alkauskas, Yan and Van de Walle (Phys. Rev. B 90, 075202), on each method's anharmonic curves. All take HSE06's electron–phonon coupling with the bands within 26 meV of the edge, uncorrected for the cell's charge, and a point charge's Sommerfeld factor at HSE06's harmonic mean mass. That analysis is by our own code. There is no spin–orbit coupling, dispersion term, vibrational entropy or narrowing of the gap by vibrations.", "lab_check": {"result": "This kind missed most of the marks that were set before it was compared with measurements. Only its levels passed. The figures are HSE06's, mostly for Si, Ge and GaN, and no gate oxide or silicon nitride was checked.", "levels": "Passed in HSE06 and DD-r²SCAN, and missed in the other two. 55 of 57 were found, and missed by 0.13 eV on average (10% of the gap), and by up to 0.67. DD-r²SCAN's missed by 0.13, HISS's by 0.18 and r²SCAN's by 0.28. Differences within a host missed by 0.14 eV, which is 90% of their mean size, though those over 0.2 eV had the right sign in 93% of pairs. The only three in oxides (Ga₂O₃ and ZnO) were all about 0.4 eV too shallow (34 to 71% of their depth). HSE06's gaps of GaN and AlN are 8% too narrow, and the other hybrids' 5 to 16% too wide. Oxides' gaps may be further off.", "relaxation_energies": "Missed. 20 were too large by 0.17 eV on average (53% of the measured mean), as an offset and not a factor, and the other hybrids' were larger still. In GaN about 0.07 eV of that comes from how the measured ones are defined. Changes within a host were good to 28%, and those over 0.1 eV had the right sign in 96% of pairs. Ten phonon energies were 37% too low, largely as they leave out the ions beyond the cell.", "light": "Missed. All 16 energies were too low, by 0.45 eV on average (17%; DD-r²SCAN's missed by 12% and HISS's by 11%) and by up to 1.3 in ZnO, though changes over 0.2 eV within a host all had the right sign. Ten widths in GaN were within 11% on average, but their order was unreliable.", "cross_sections": "Missed badly. 30 of 44 got a value. The 16 that release under three times their relaxation energy were off by a median factor of 10, and by up to 10⁵. The other 14 were off by a median factor of about 6,000, and by up to 10¹⁰ or more, nearly all too low, as were all 7 at attractive centres.", "barriers": "Missed. The cross-sections' own had a value for only 11, which missed by 0.02 eV on average, or as much as their size. Of the 16 classical barriers on the curves, 8 were under 0.1 eV, and the rest were 0.12 to 2.3 eV. So a high barrier or a small cross-section here doesn't show that the real capture is slow."}, "known_error": "A random sample, of 69 levels of 25 defects, was repeated in HSE06 in a cell about twice as large, at one k-point. In gaps over 2 eV the levels moved by 0.3% of the gap on average, the relaxation energies by 1.5% of their mean and the barriers by 5% of theirs. In narrower gaps those were 1.3%, 7% and 27%, the last mostly in a few cases. Cross-sections typically moved under twofold, but at worst by over 10⁵ (in Ge). By the later, fuller set of those repeats, about one in nine distances between the minima, and one in seven Huang–Rhys factors, moved by 10% or more. Searching 26 crossings in all coordinates changed their barriers by about 20% of their mean, and lowered 5 by over 0.1 eV. In a small cell, VASP's HSE06 repeated 172 sums of the two relaxation energies to 0.3% of their mean in the wider gaps, and to 0.5% in the narrower. In one more it ended in another electronic state, and was 55% higher. A barrier that rests on an extended curve is rough. Searching 47 defects again, with three times the random moves, found a state that was over 0.1 eV lower at 5 of their 154 stable charges (3%), all in oxides.", "definitions": "Q is the mass-weighted distance along the straight line from the higher charge's minimum (x = 0) to the lower's (x = 1). A charge's relaxation energy is its energy at the other's structure above its own minimum. Its phonon energy is from the cell's curvature along Q about that minimum, and its Huang–Rhys factor counts the phonons in its relaxation. A barrier on the curves is the least classical energy at which the two states meet, with the carrier at its band's edge. Tunnelling or a crossing off the line can make a real activation energy far lower, and a repulsive centre's field adds to it. Marcus's is (released − λ)²/4λ, for the mean relaxation energy λ, where the two are within twofold. A capture is inverted if it releases more than the final charge's relaxation energy. Light's energies are vertical ones, between the level and that band's edge. They're given where they lie in the gap and both charges keep the carrier on the defect, and don't show that it glows. A width is at half height, for a Gaussian. It takes one vibration along the line for all those in the cell, and so is narrower than they would give wherever soft and stiff ones both take part. A cross-section is for direct capture by many phonons alone, into one final structure, and is the coefficient over √(3kT/m), with the density-of-states mass. It leaves out capture through excited or hydrogen-like states, other vibrations, Auger capture and light, so a real one can be far larger. The carrier is taken to be in its band, though many oxides trap holes by themselves. A host's atom between the sites, with an empty site beside it, has sometimes just swung aside by about 1 Å, with its bonds whole. A small v is a vacancy.", "notes_with_values_in_HSE06_unless_they_name_another_method": ["Some of these results are doubtful; see the notes after them."], "band_gap_eV": {"HSE06": 3.21, "DD-r²SCAN": 3.69, "HISS": 4.06, "r²SCAN": 2.36}, "level_above_valence_band_eV": {"HSE06": 0.45, "DD-r²SCAN": 0.72, "HISS": 0.82, "r²SCAN": 0.1}, "distance_between_the_minima_u½Å": {"HSE06": 1.65, "DD-r²SCAN": 1.78, "HISS": 1.91, "r²SCAN": 1.14}, "longest_move_of_an_atom_Å": {"HSE06": 0.12, "DD-r²SCAN": 0.12, "HISS": 0.13, "r²SCAN": 0.07}, "part_of_each_relaxation_energy_from_ions_beyond_the_cell_eV": 0.14, "states": [{"charge": 1, "net_spin_μB": 3, "structure_in_HSE06": "One Na lies on a 4-fold site of Ga, with 4 N at 2.22 to 2.23 Å.", "relaxation_energy_eV": {"HSE06": 0.42, "DD-r²SCAN": 0.49, "HISS": 0.67, "r²SCAN": 0.26}, "phonon_energy_meV": {"HSE06": 32, "DD-r²SCAN": 33, "HISS": 35, "r²SCAN": 28}, "Huang_Rhys_factor": {"HSE06": 10.0, "DD-r²SCAN": 12.0, "HISS": 17.0, "r²SCAN": 5.8}}, {"charge": 0, "net_spin_μB": 2, "structure_in_HSE06": "One Na lies on a 4-fold site of Ga, with 4 N at 2.18 to 2.25 Å.", "relaxation_energy_eV": {"HSE06": 0.43, "DD-r²SCAN": 0.54, "HISS": 0.72, "r²SCAN": 0.28}, "phonon_energy_meV": {"HSE06": 35, "DD-r²SCAN": 36, "HISS": 38, "r²SCAN": 34}, "Huang_Rhys_factor": {"HSE06": 9.7, "DD-r²SCAN": 13.0, "HISS": 17.0, "r²SCAN": 5.4}}], "electron_capture": {"reaction": "Na_Ga(+1) + e⁻ → Na_Ga(0)", "centre": "attractive", "energy_released_eV": {"HSE06": 2.77, "DD-r²SCAN": 2.97, "HISS": 3.24, "r²SCAN": 2.27}, "barrier_rests_on_an_extended_curve_in": "DD-r²SCAN, HISS and r²SCAN", "barrier_on_the_curves_eV": {"HSE06": "not found, as the level stops moving", "DD-r²SCAN": "over 2.5", "r²SCAN": "over 2.5"}, "Marcus's_barrier_eV": {"HSE06": "over 2.5", "DD-r²SCAN": "over 2.5", "HISS": 2.31, "r²SCAN": "over 2.5"}, "emitted_light_eV": {"HSE06": 2.34, "DD-r²SCAN": 2.43, "HISS": 2.52, "r²SCAN": 1.99}, "its_width_at_0_K_eV": {"HSE06": 0.29, "HISS": 0.43, "r²SCAN": 0.29}, "absorbed_light_that_frees_the_carrier_eV": {"HSE06": 3.19, "DD-r²SCAN": 3.46, "HISS": 3.92}, "doubts_on_the_cross_section": "The coupling along the line is very weak, as it is where symmetry forbids it, so other vibrations, or a band just past the edge, may carry the capture. An attractive centre often captures much faster through its hydrogen-like states.", "direct_multiphonon_cross_section_at_300_K_cm²": {"DD-r²SCAN": "under 1e-24", "HISS": "under 1e-24", "r²SCAN": "under 1e-24"}, "in_HSE06": {"coupling_eV_per_u½Å": 0.0008, "coupling_taken_at": "Na_Ga(0)", "Sommerfeld_factor_at_300_K": 7.4}}, "hole_capture": {"reaction": "Na_Ga(0) + h⁺ → Na_Ga(+1)", "centre": "neutral", "energy_released_eV": {"HSE06": 0.45, "DD-r²SCAN": 0.72, "HISS": 0.82, "r²SCAN": 0.1}, "barrier_rests_on_an_extended_curve_in": "HSE06 and HISS", "barrier_on_the_curves_eV": {"HSE06": 0.0, "DD-r²SCAN": 0.05, "HISS": 0.01, "r²SCAN": 0.03}, "Marcus's_barrier_eV": {"HSE06": 0.0, "DD-r²SCAN": 0.02, "HISS": 0.0, "r²SCAN": 0.03}, "emitted_light_eV": {"DD-r²SCAN": 0.23, "HISS": 0.14}, "absorbed_light_that_frees_the_carrier_eV": {"HSE06": 0.88, "DD-r²SCAN": 1.26, "HISS": 1.54, "r²SCAN": 0.37}, "direct_multiphonon_cross_section_at_300_K_cm²": {"HSE06": 7.4e-15, "DD-r²SCAN": 2.9e-15, "HISS": 6.5e-15, "r²SCAN": 1.6e-15}, "its_range_among_the_hybrids_in_decades": 0.4, "in_HSE06": {"coupling_eV_per_u½Å": 0.025, "coupling_taken_at": "Na_Ga(+1)", "Sommerfeld_factor_at_300_K": 1.0, "coefficient_at_300_K_cm³_per_s": 7.4e-08, "cross_section_cm²": {"150 K": 1.1e-14, "450 K": 5.6e-15}, "its_activation_energy_near_300_K_eV": -0.02}}, "agreement_between_methods": {"the_level_lies": {"in the gap's lower half": "HSE06, DD-r²SCAN, HISS and r²SCAN"}, "the_lower_barrier_on_the_curves_is": {"the hole's": "DD-r²SCAN, HISS and r²SCAN"}, "the_electron's_capture_is": {"inverted": "HSE06, DD-r²SCAN, HISS and r²SCAN"}, "the_hole's_capture_is": {"inverted": "HSE06, DD-r²SCAN and HISS", "not inverted": "r²SCAN"}, "range_of_λ_among_the_hybrids_as_percent_of_its_mean": 50}, "atoms_in_HSE06": {"orbital_that_takes_the_carrier": "By Löwdin's projections at x = 0.5 and one k-point, which can make like atoms differ, it has 45% on N2 (mostly p) and 20% on N1 (mostly p), and 6% on the half of the atoms that is furthest from the defect.", "bonds_and_near_distances_that_change_most_Å_from_+1_to_0": ["Ga1–N2 1.957 → 1.875", "Ga2–N2 1.940 → 1.877", "Ga3–N2 1.940 → 1.877", "N2–Na1 2.234 → 2.178", "N5–Ga1 1.944 → 1.983", "N6–Ga3 1.935 → 1.967"], "columns": "atom | place at x = 0, in Å from the defect's middle | move to x = 1, in Å | moments at x = 0 and 1, in μB | Bader charges likewise", "nearest_atoms": ["Na1 | 0.00 0.00 0.00 | 0.04 0.02 0.06 | 0.08 0.06 | 0.82 0.82", "N1 | 0.00 0.00 2.22 | 0.02 0.01 0.04 | 0.20 0.05 | -1.63 -1.71", "N2 | -1.86 -1.07 -0.60 | 0.10 0.06 0.02 | 0.67 0.05 | -1.32 -1.71", "N3 | 0.00 2.15 -0.60 | 0.00 0.01 -0.01 | 0.68 0.70 | -1.31 -1.29", "N4 | 1.86 -1.07 -0.60 | 0.01 -0.01 -0.01 | 0.67 0.69 | -1.31 -1.29", "N5 | 0.00 0.00 -3.05 | 0.00 0.00 -0.02 | 0.03 0.02 | -1.68 -1.68", "Ga1 | -1.62 -0.94 -2.54 | -0.01 -0.01 0.09 | 0.02 0.00 | 1.69 1.69", "Ga2 | -1.61 -2.84 0.17 | -0.01 0.09 -0.04 | 0.02 0.00 | 1.69 1.69", "Ga3 | -3.27 0.03 0.17 | 0.07 -0.05 -0.04 | 0.02 0.00 | 1.69 1.69", "N6 | -3.19 1.84 -0.50 | 0.00 -0.01 0.00 | 0.00 0.00 | -1.69 -1.69"]}, "curves_in_HSE06": {"columns": "x | Q in u½Å | the cell's energy in eV above its own minimum, of Na_Ga(+1) | of Na_Ga(0). Brackets mark a point that the curve leaves out, as one charge's electrons are changing their state there or before it, and a dash one that wasn't obtained.", "points": ["-2.79 | -4.59 | 2.583 | (3.182)", "-2.02 | -3.33 | 1.391 | 1.909", "-1.32 | -2.18 | 0.600 | 1.054", "-0.66 | -1.09 | 0.150 | 0.546", "0.00 | 0.00 | 0.000 | 0.286", "0.25 | 0.41 | 0.020 | 0.191", "0.50 | 0.82 | 0.078 | 0.093", "0.75 | 1.24 | 0.166 | 0.024", "1.00 | 1.65 | 0.277 | 0.000", "1.61 | 2.64 | (0.632) | 0.154", "2.18 | 3.60 | (1.166) | 0.610", "2.78 | 4.58 | – | 1.405", "3.40 | 5.60 | – | 2.603"]}, "host_crystal": {"primitive_cell_Å": ["3.1839 0.0000 0.0000", "-1.5920 2.7574 0.0000", "0.0000 0.0000 5.1846"], "supercell_matrix": [[3, -1, 1], [-2, -3, 2], [1, -2, -2]], "nearest_image_Å": 12.6, "means_over_directions_in_r²SCAN": {"optical_permittivity": 5.43, "static_permittivity": 9.95, "mean_longitudinal_optical_phonon_meV": 91}, "masses_of_one_band_and_valley_in_HSE06": {"electron": {"density_of_states": 0.2, "harmonic_mean": 0.2}, "hole": {"density_of_states": 1.4, "harmonic_mean": 0.51}}}, "notes_on_the_results": {"notes_with_values_in_HSE06_unless_they_name_another_method": ["In the search for starts Na_Ga(+1) had another spin within 0.1 eV, so its spin is undecided.", "In HSE06 the level stops moving along the line before it reaches the conduction band. An excited state, which an extended curve may follow, or other motions could still take it there, so this doesn't show that electrons are captured slowly.", "In HSE06 the carrier moves to other atoms on the way to the conduction band, and the curves follow it. Its first orbital might still reach the band.", "In DD-r²SCAN the carrier moves to other atoms on the way to the valence band, and the curves follow it. Its first orbital might give a lower barrier.", "In DD-r²SCAN the carrier changes its orbital on the defect between the minima. The curves keep to one orbital, so barriers beyond that change are less sure."]}, "run_times": ["HSE06 relaxation and search for lower electronic states in our DFT code, 3 runs (156 atoms): 20 to 34 s each on one H200.", "HSE06 in our DFT code: both charges' relaxations, the points of both curves, and the searches for lower electronic states (156 atoms): 195 s on one H200.", "HSE06 relaxation of the perfect supercell, and band edges in the primitive cell, in our DFT code (156 atoms): 19 s on one H200.", "HSE06 electron–phonon couplings with the band edges in our DFT code (156 atoms): 141 s on one H200.", "DD-r²SCAN in our DFT code: both charges' relaxations, the points of both curves, and the searches for lower electronic states (156 atoms): 244 s on one H200.", "DD-r²SCAN relaxation of the perfect supercell, and band edges in the primitive cell, in our DFT code (156 atoms): 17 s on one H200.", "HISS in our DFT code: both charges' relaxations, the points of both curves, and the searches for lower electronic states (156 atoms): 248 s on one H200.", "HISS relaxation of the perfect supercell, and band edges in the primitive cell, in our DFT code (156 atoms): 28 s on one H200.", "r²SCAN in our DFT code: both charges' relaxations, the points of both curves, and the searches for lower electronic states (156 atoms): 963 s on 32 vCPUs (AMD EPYC).", "r²SCAN relaxation of the perfect supercell, and band edges in the primitive cell, in our DFT code (156 atoms): 12 s on one H200."]}